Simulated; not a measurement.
{"formula": "GeSiS4", "space_group": "I-4", "property": "vacancy", "of": {"defect": "Ge vacancy", "ends_as": "Si on Ge's site beside a vacancy of Si", "charge": 0}, "method": {"name": "r²SCAN supercell, relaxed in a fixed cell", "program": "dft", "known_error": "In 25 pure metals the vacancy's energy was 0.3 eV from the measured one on average and up to 1.1 eV off, and five vacancies other than O's in compounds with a gap were 0.2 to 1.1 eV too low; no alloy or metallic compound was checked, and of magnetic compounds only two oxides, whose O vacancies were 0.3 and 0.9 eV too high."}, "notes": ["It is in a supercell of 60 atoms that repeats every 10.5 Å.", "In the compound the chemical potential of Ge is at most its element's, and wherever it is lower, the vacancy costs less by as much.", "Only the neutral defect was calculated, though in a crystal with a gap a charged one may cost less.", "The remaining notes are on the crystal's structure and ground state.", "The gap in r²SCAN is typically 20 to 30% too narrow, by our tests."], "structure": {"cell": {"a": 5.616, "c": 8.853}, "sites": [["Ge", "2a", 0, 0, 0], ["Si", "2c", 0, 0.5, 0.25], ["S", "8g", 0.223, 0.2591, 0.1288]], "relaxed_in": "r²SCAN", "starting_structure": "a calculated one from the Alexandria database"}, "values": {"formation_energy_with_its_atom_put_in_its_element_eV": 3.52, "the_same_with_no_atom_moved_eV": 6.25, "element_as": "Ge (space group Fd-3m)", "change_of_net_moment_muB": 0.0}, "ground_state": {"method": "r²SCAN", "program": "dft", "energy_above_hull_meV_per_atom": 9, "magnetic_order": "none"}, "notes_on_the_results": {"notes": ["Relaxing moves the nearest atoms: 4 S by between 0.33 Å inwards and 0.20 Å outwards. That counts only the distance from the site, and the whole move is up to 0.86 Å. One Si atom moves into the empty site and leaves its own, so the defect is an antisite beside a vacancy of Si. The distances that shorten by 0.4 Å or more, to under 3.6 Å, are 1 S–Si from 3.97 to 2.12 Å, 1 S–Si from 5.46 to 2.14 Å, 2 S–S from 3.69 to 2.10 Å, 1 S–Si from 4.57 to 2.18 Å, 3 S–S from 3.70 to 3.13 Å, 1 S–S from 3.70 to 3.19 Å and 5 more, which may include new bonds.", "The crystal's gap in r²SCAN is 2.79 eV, and the vacancy leaves 2.0 electrons in it, about 0.4 eV above the valence band. Further filled levels lie up to about 0.3 eV above the valence band.", "A learned potential (PET-OMat) gave DFT its first guess, and found no other low minimum by pushing the atoms around this vacancy. Five further starting structures for DFT had a new bond or two between the vacancy's anions, or one anion moved into the empty site. Those gave no clearly lower form. The potential also relaxed nearby atoms of other elements into the empty site. Only its lowest result was a further starting structure for DFT, with one Si moved in from 3.6 Å away. That led to the lowest form. A form with the site still empty could persist behind a barrier, which wasn't calculated. Such a search can miss a still lower form. Also relaxed: the same site from its first guess, 0.25 eV higher (its largest move is S's 0.96 Å, its shortest new contact is S–S at 2.13 Å and its highest filled level lies about 0.5 eV above the valence band); the same site from a starting structure with bonded anions, 0.54 eV higher (its largest move is S's 1.52 Å, its shortest new contact is S–S at 2.11 Å and its highest filled level lies about 0.6 eV above the valence band); the same site from the undistorted crystal, 0.57 eV higher (its largest move is S's 1.42 Å, its shortest new contact is S–S at 2.12 Å and its highest filled level lies about 0.7 eV above the valence band); the same site from a starting structure with an anion in the empty site, 1.04 eV higher; the same site from a starting structure with bonded anions, 1.07 eV higher. Part of that comparison is only on the relaxation's coarser k-points."]}, "run_times": {"this_property": ["The learned potential PET-OMat, relaxations of a supercell with a vacancy (59 atoms, 1 defect position): 45 s on 16 vCPUs (AMD EPYC).", "r²SCAN relaxation in a fixed cell, 7 runs (59 atoms, 4 k-points): from 20 s (6 steps) to 89 s (15 steps) on 16 vCPUs (Intel Xeon), summing to 5.6 min.", "r²SCAN single point, 16 runs (59 atoms): from 13 s to 35 s (both of those: 4 k-points, spin-polarised) on 16 vCPUs, summing to 6.3 min.", "r²SCAN single point, 2 runs (6 atoms): 4 s (40 k-points) and 11 s (120 k-points) on 4 vCPUs.", "r²SCAN relaxation in a fixed cell, 2 runs (4 k-points): 1.9 min (59 atoms, 5 steps) and 3.0 min (60 atoms, 8 steps) on 4 vCPUs (Intel Xeon).", "r²SCAN single point, 5 runs (59 atoms): from 77 s (12 k-points) to 4.0 min (4 k-points, spin-polarised) on 4 vCPUs (Intel Xeon), summing to 11 min.", "Together these used 4.5 vCPU-hours.", "Its runs, timed or not, include those on the perfect crystal, but not any shared ones behind its element's energy.", "Besides those, the learned potential PET-OMat, relaxations with an atom of another element moved into the empty site: 7 min on 16 vCPUs (AMD EPYC), for 64 vacancies at once."]}}